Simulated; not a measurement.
{"film": "amorphous In–Ga–Zn oxide (In:Ga:Zn = 2:1:1)", "defect": "one added H", "series": "Added H atoms in amorphous In–Ga–Zn oxide (In:Ga:Zn = 2:1:1), from site to site", "method": "Plane-wave PAW DFT in our DFT code, at the one k-point (¼, ¼, ¼) and at the film's own fixed lattice. r²SCAN found the structures, with the middle of a smooth cutoff at 330 eV in the searches and then at 540 eV. HSE06, DD-PBE0 and HISS are single points at those structures, at 510 eV. DD-PBE0 has 1/ε∞ = 0.267 of exact exchange, by the film's calculated ε∞, and HISS is a double range-separated hybrid. An even number of electrons was relaxed without spin, and then tested for a lower magnetic state in r²SCAN, but in the hybrids only at saddles with a narrow gap. \"HSE06, relaxed\" is no single point, but has each structure converged again in HSE06. At each charge DFT relaxed starting structures about the site, and for a full shell that stayed there a learned potential proposed more. The lowest form at the site was taken, which needn't be the lowest in the cell. Where hops were searched, it then settled, step by step, into any lower minimum that it reaches with its electrons kept, either over less than 0.2 eV or, if that minimum is no hop away, by a way no higher than its lowest hop. Values are for the settled form unless they say otherwise. H was searched throughout one sphere, of radius 3.5 Å about an O, so its forms lie at different places. At +1 it's a hydroxyl. At −1 it was searched as H⁻ on metal, and separately as a hydroxyl beside two electrons that metals trap within 4.2 Å of the H, and a level takes the lower of those in each method unless it says otherwise. That second search mostly began by drawing two metals together as the O between them made way. It had no learned potential, hops or settling, so how fast its form arises is unknown, and charge 0 wasn't started from it. A formation energy has the Fermi level at the conduction edge, counts O from ½O₂ and H from ½H₂ at rest, and has Kumagai and Oba's correction for a charge's images. A level (q/q′) is the Fermi level at which those charges tie. Levels are counted from the same method's conduction edge in the perfect cell, with its atoms at rest, so a negative one is in the gap and a positive one in the band. That edge is at Γ, from a 2×2×2 mesh. Electrons that spread over more than a quarter of the atoms are the band's, and give no value. Atoms' shares and charges, lengths and harmonic wavenumbers are r²SCAN's. A free energy adds the ideal gas and three modes for each atom that comes or goes, and no other change in the film's vibrations or edges. To see whether the glass itself had relaxed, each full shell's form was undone, with any missing O put back in the best of up to 25 holes. A form one hop away wasn't, and may include such a gain. It's the end of one of the lowest few hops, and others may end lower. In, Ga and Zn count as bonded to O within 2.65, 2.35 and 2.5 Å, and to H within 2.45, 2.2 and 2.25. A bond to O is broken or made if it passes that by 0.15 Å on both sides. Coordinates are in Å from the O, the vacant site, the H or the middle of two H.", "film's_making": "The film is modelled by 8 cubic, periodic and stoichiometric cells of 171 atoms, with no surface and no hydrogen of their own. A learned potential cooled each from a melt, at 10 K/ps from 1,900 to 700 K, at no pressure. r²SCAN relaxed the cells to zero pressure, though a cube keeps a shear stress of about 1 GPa, and aged them: it put a vacancy (neutral, and +2) or a proton at each O, or a hydride beside each metal atom, relaxed, undid that and relaxed again, and kept any form that was over 0.04 eV lower with no O–O or metal–metal bond. A wider search can still find lower ones. A sputtered or ALD film isn't made so, and its structure may differ.", "known_errors": "At 34 sites r²SCAN's search was repeated with twice the effort and another seed. Of their 60 forms, 49 kept their energy within 0.05 eV. Seven came out lower, by up to 0.4 eV (about 30% of r²SCAN's gap), and four higher, by up to 0.75. Forms in five compositions were relaxed again in cells eight times as large, in r²SCAN at the lower cutoff and with no new search. Some bare vacancies then gave their electrons to the band, and fell by 0.4 to 1.5 eV (30% of r²SCAN's gap or more), so the small cell can hold forms that a film wouldn't. They were all three neutral ones whose filled level lay within 0.3 eV of the conduction edge, three of 13 from there to 0.7, and seven of nine at +1 within 0.6, but none of 13 deeper forms. With electrons kept at the defect, 39 levels moved by 0.05 eV (root mean square; 4% of that gap), and 81 formation energies by 0.06, but 20 others, in which more than five atoms move over 0.5 Å, by 0.18 (15%). At the same structures, 16 r²SCAN levels differed in VASP by 0.04 eV, and 40 formation energies by 0.07 (root mean squares; 3 and 5% of the gap). From each method's conduction edge, 29 levels lay on average 0.57 eV higher in r²SCAN than in the RPA with G₀W₀'s edge, and 0.40 higher in HSE06 (19 and 14% of G₀W₀'s gap). DD-PBE0's and HISS's differed from the RPA's by 2 and 5% of it (root mean squares), though their gaps are 17% wider. Those tests were made before the hydroxyl was searched at −1. With about twice the starts its energy stayed within 0.05 eV at 17 of 24 sites, fell at six, by up to 0.3 eV (about 25% of r²SCAN's gap), and rose at one, by 0.4. A site then also starts from the whole cell's other minima, which lowered about one in eight, by a median of 0.3 eV and up to 1.2. Others may be missed by as much. In cells eight times as large, 20 forms with two electrons trapped beside one H were relaxed again too. Five of the nine whose filled level lay over r²SCAN's conduction edge or within 0.3 eV of it gave them to the band, but none of 11 deeper ones. With their electrons kept, their levels moved by 0.05 eV (root mean square; 3% of r²SCAN's gap). With the hydroxyl, 13 r²SCAN levels differed in VASP by 0.02 eV (2% of the gap), and 11 lay on average 0.57 eV over the RPA's, HSE06's 0.36 over, DD-PBE0's 0.04 under and HISS's 0.06 over (19, 12, 1 and 2% of G₀W₀'s gap). The correction for images puts its whole charge at the H, which by a model of two point charges lowers its level by about 0.02 eV.", "lab_check": "We found no measured thermodynamic level or formation energy of this defect in an amorphous film, so those and their trends with composition are unchecked. r²SCAN and HSE06 make H a shallow donor in crystalline ZnO, In₂O₃ and β-Ga₂O₃, as H or muonium is observed to be, while DD-PBE0 and HISS put its (+1/−1) level 0.3 eV under β-Ga₂O₃'s conduction edge. In dense amorphous InGaZnO₄ each method makes the lowest H⁺ stabler than the lowest H⁻ up to the conduction edge, in all eight cells, and in HSE06 no neutral atom was stable at any of 58 sites, as measured carriers and muons imply. A hydroxyl beside two trapped electrons, which was searched after that check, is stabler than the cell's lowest H⁺ at the edge in one of them in DD-PBE0 and HISS, and in none in r²SCAN or HSE06. With no bar set, H⁻'s filled level there (at the 50 or so sites where it stood out from the valence band) was on average 27% shallower in HSE06 than a measured state that grows with H but may be OH's, and 3 to 6% deeper in HISS and DD-PBE0. Five of hydrogen's harmonic wavenumbers in crystalline ZnO and In₂O₃ were 5.3% from measured ones in r²SCAN (root mean square, with the stretches' anharmonicity taken out), which just misses our bar of 5%. HSE06's gap of amorphous InGaZnO₄ is 21% under measured ones, and DD-PBE0's and HISS's are 8 to 9% over.", "cell": {"atoms": "In36 Ga18 Zn18 O99", "side_Å": 13.11, "film's_density_g/cm³": 6.1}, "site": "cell 7, site 111, an O that was chosen at random, apart from its cell's others", "cell's_gap_eV": {"r²SCAN": 1.35, "HSE06": 2.47, "DD-PBE0": 3.33, "HISS": 3.39, "HSE06, relaxed": 2.51}, "calculated_static_permittivity_in_the_correction": 13.8, "charges": [{"charge": "+1", "starting_structures": "61, of which 13 went to another place or bonding", "hydrogen_is": "a hydroxyl", "hydrogen": [{"nearest_O_Å": 1.016, "next_O_Å": 1.55, "between_those_O_Å": 2.56, "nearest_O's_metals": "Ga at 1.98 Å (4 O), Zn at 2.26 Å (5 O), In at 2.28 Å (6 O)", "Bader_charge_e": 0.62}], "from_the_chosen_site_Å": 3.06, "film's_change": {"furthest_move": "O by 0.46 Å", "bonds_broken": "1 In–O"}, "atoms_within_3.5_Å_xyz": "H 0.00 0.00 0.00; O 0.69 0.74 0.07; O -0.98 -1.19 -0.18; Ga 0.45 1.47 -1.75; Zn 1.80 -0.50 1.61; In -0.04 1.88 1.90; Ga -0.09 -2.73 0.10; Zn -1.89 -0.85 -1.84; O 0.79 -0.10 -2.66; O -1.33 1.84 -1.76; O -2.03 1.19 1.65; O 0.58 0.22 3.02; In -2.74 -1.03 1.08; O 0.96 -2.51 1.68; In 2.23 -1.30 -1.84; O 2.99 -1.13 0.19; In -2.66 2.04 -0.16; O -3.31 0.01 -0.72; O 1.32 -3.01 -1.05; O 0.01 3.46 0.46", "H's_wavenumbers_cm⁻¹": [2725, 1302, 1060], "formation_energy_eV": {"r²SCAN": -0.98, "HSE06": -0.83, "DD-PBE0": -0.47, "HISS": -0.49, "HSE06, relaxed": -0.79}, "of_which_the_images'_correction_in_r²SCAN_eV": 0.1, "to_add_for_a_free_energy_eV": {"for its H, against 0.05 bar of H₂": {"100 °C": 0.43, "250 °C": 0.56}}}, {"charge": "0", "searched_without": "any start from the hydroxyl beside trapped electrons, which with one electron may be a form too, and the lowest", "starting_structures": "2, of which 2 gave electrons to the conduction band", "no_form": "r²SCAN found none here, and the hybrids weren't tried."}, {"charge": "−1", "searched_as": "H⁻ on metal", "starting_structures": "45, of which 9 went to another place or bonding and 15 gave electrons to the conduction band", "hydrogen_is": "H on metal", "hydrogen": [{"nearest_O_Å": 2.474, "its_metals": "In at 1.79 Å (5 O), Zn at 1.95 Å (4 O)", "Bader_charge_e": -0.42}], "from_the_chosen_site_Å": 4.54, "film's_change": {"furthest_move": "O by 1.30 Å", "move_over_0.5_Å": "2 O and 1 Zn", "bonds_broken": "1 In–O", "bonds_made": "1 Zn–O"}, "atoms_within_3.5_Å_xyz": "H 0.00 0.00 0.00; In -0.32 1.06 1.40; Zn -0.10 -1.40 -1.36; O -1.72 -1.73 -0.40; O 0.86 -2.33 0.27; O 0.76 2.45 -0.10; O 1.85 0.51 1.85; O -1.02 0.83 -2.41; O 1.48 -0.70 -2.23; In 2.50 1.20 -0.12; O -2.49 1.11 1.04; In -0.87 -2.37 1.50; Ga -2.91 -0.45 0.02; O -1.08 -0.54 2.73; Zn -0.24 2.53 -1.78; In 2.19 -1.62 1.76; O 3.36 -0.78 -0.15", "H's_wavenumbers_cm⁻¹": [1654, 720, 639], "highest_filled_Kohn–Sham_level_with_over_8%_on_H,_where_near_or_over_the_valence_edge_eV": {"r²SCAN": -0.73, "HSE06": -1.6, "DD-PBE0": -2.43, "HISS": -2.36, "HSE06, relaxed": -1.68}, "formation_energy_eV": {"r²SCAN": 1.75, "HSE06": 1.62, "DD-PBE0": 1.26, "HISS": 1.35, "HSE06, relaxed": 1.58}, "of_which_the_images'_correction_in_r²SCAN_eV": 0.11, "to_add_for_a_free_energy_eV": {"for its H, against 0.05 bar of H₂": {"100 °C": 0.3}}}, {"charge": "−1", "searched_as": "a hydroxyl beside two trapped electrons", "starting_structures": "97, of which 70 gave electrons to the conduction band, 6 went to another place or bonding and 1 trapped their charge elsewhere in the film", "hydrogen_is": "a hydroxyl", "hydrogen": [{"nearest_O_Å": 0.989, "next_O_Å": 1.77, "between_those_O_Å": 2.74, "nearest_O's_metals": "Zn at 2.04 Å (4 O), Zn at 2.18 Å (4 O), In at 2.18 Å (6 O)", "Bader_charge_e": 0.59}], "trapped_electrons": {"of_the_highest_filled_level": "In with 4 O has 25% (and gains 0.85 e), Zn with 4 O has 14% (and gains 0.22 e)", "closest_of_those_metals": "In–Zn at 2.60 Å, against 2.92 in the perfect film"}, "from_the_chosen_site_Å": 2.8, "film's_change": {"furthest_move": "O by 1.20 Å", "move_over_0.5_Å": "2 O", "bonds_broken": "3 In–O"}, "atoms_within_3.5_Å_xyz": "H 0.00 0.00 0.00; O -0.67 -0.66 0.30; O 0.95 1.33 -0.67; In 0.64 -2.38 0.57; Zn -2.15 -0.76 -1.10; In -0.43 2.47 0.47; In 1.30 -0.20 -2.24; O 1.97 -0.95 1.54; Zn -1.88 0.17 1.92; O -0.69 -0.84 -2.50; O 0.18 1.50 2.31; O 1.96 -1.82 -1.05; O -2.31 1.86 1.08; Ga 1.55 0.36 2.76; Ga 2.74 1.93 -0.69", "H's_wavenumbers_cm⁻¹": [3238, 1143, 911], "trapped_electrons'_Kohn–Sham_level_eV": {"r²SCAN": -0.31, "HSE06": -0.91, "DD-PBE0": -1.69, "HISS": -1.4, "HSE06, relaxed": -1.08}, "formation_energy_eV": {"r²SCAN": 1.48, "HSE06": 1.29, "DD-PBE0": 0.94, "HISS": 1.12, "HSE06, relaxed": 1.24}, "of_which_the_images'_correction_in_r²SCAN_eV": 0.09, "to_add_for_a_free_energy_eV": {"for its H, against 0.05 bar of H₂": {"100 °C": 0.45}}, "relaxed_at_+1,_in_r²SCAN_at_the_lower_cutoff": {"over_the_form_given_at_+1_eV": 1.16, "film's_furthest_atom_from_its_first_place_Å": 0.66}}], "level_(+1/−1)_from_the_conduction_edge_eV": {"r²SCAN": 1.23, "HSE06": 1.06, "DD-PBE0": 0.7, "HISS": 0.81, "HSE06, relaxed": 1.02}, "that_level_with_each_form_at_−1_eV": {"searched as H⁻ on metal": {"r²SCAN": 1.36, "HSE06": 1.22, "DD-PBE0": 0.86, "HISS": 0.92, "HSE06, relaxed": 1.18}, "searched as a hydroxyl beside two trapped electrons": {"r²SCAN": 1.23, "HSE06": 1.06, "DD-PBE0": 0.7, "HISS": 0.81, "HSE06, relaxed": 1.02}}, "stable_charge_at_the_conduction_edge,_before_any_hop": {"r²SCAN": "+1", "HSE06": "+1", "DD-PBE0": "+1", "HISS": "+1", "HSE06, relaxed": "+1"}, "those_methods_agree_on_it": true, "notes": ["In the first form at −1, it settled outside the places or the bonding that were searched, and the values are for where it went."], "note_on_the_runs": "A run of rough relaxations has up to four, with the time of all and the steps of the longest.", "run_times": ["rough r²SCAN relaxations of a search, in our DFT code, 34 runs (171 to 172 atoms): 68 to 608 s each on 8 vCPUs (AMD EPYC, Intel Xeon).", "relaxations with a learned potential, and not DFT, 2 runs (172 atoms): 4 s each on one shared H100.", "r²SCAN relaxation and single point, in our DFT code, 3 runs (172 atoms): 248 to 401 s each on 8 vCPUs (AMD EPYC, Intel Xeon).", "single points in HSE06, DD-PBE0, HISS, with the search for lower states, in our DFT code, 3 runs (171 to 172 atoms): 38 to 67 s each on one H200.", "HSE06 relaxation and single point, in our DFT code, 3 runs (171 to 172 atoms): 21 to 23 s each on one H200.", "r²SCAN force constants by finite differences, in our DFT code, 3 runs (172 atoms): 231 to 853 s each on 8 vCPUs (AMD EPYC, Intel Xeon).", "the molecule H₂ in each method, in our DFT code (2 atoms): 179 s on 8 vCPUs (AMD EPYC).", "rough r²SCAN relaxations of a search, in our DFT code, 27 runs (171 to 172 atoms): 138 to 1,858 s each on 4 vCPUs (AMD EPYC, Intel Xeon).", "single points in HSE06, DD-PBE0, HISS, with the search for lower states, in our DFT code (172 atoms): 54 s on one H100.", "HSE06 relaxation and single point, in our DFT code (172 atoms): 32 s on one H100.", "r²SCAN relaxation and single point, in our DFT code (171 atoms): 12 s on one H200.", "single points in r²SCAN, HSE06, DD-PBE0, HISS, with the search for lower states, in our DFT code (171 atoms): 121 s on one H200.", "single points in HSE06, with the search for lower states, in our DFT code (171 atoms): 41 s on one H200."]}